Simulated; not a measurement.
{"formula": "ZrSe3", "space_group": "P2_1/m", "property": "point defect", "of": {"defect": "Sb on Se's site", "site": ["Se", "2e", 0.6141, 0.25, 0.8326]}, "method": {"name": "r²SCAN+rVV10 supercell at one k-point, searched from several starting structures in PBEsol, corrected for its size, and set against HSE06's band edges", "program": "VASP 6.6.1, with our DFT code for the band edges and the permittivity, and pydefect 0.10.1 for the correction", "known_error": "Twenty-four acceptors' levels were 0.26 eV from measured ones on average, and mostly too deep; formation energies were 0.5 eV off for Schottky and Frenkel pairs, nearly all in halides, and a like calculation of neutral oxygen vacancies was 0.8 eV off."}, "notes": ["Charges from +3 to −1 were calculated, in a supercell of 48 atoms whose images lie 10.3 Å apart. There, at one mean-value k-point, away from Γ, VASP relaxed 17 defect structures with PBEsol, and then, with r²SCAN+rVV10, the best at each charge that the defect held. A relaxation stops, often at its first step in the second functional, once it is predicted to gain under 4 meV more in the first or 8 meV in the second, and that gain is counted. One that runs out of steps may have up to 50 meV left. The size correction (after Kumagai and Oba) uses a static permittivity of 6.9 to 17.4 by axis. Of three sites it is on the one that is lowest at a charge of −1, by 0.10 and 1.08 eV in PBEsol. Its other charges were started only there, and on another site its levels may differ."], "caution": "Some of these results are doubtful; see the notes after them.", "structure": {"cell": {"a": 5.438, "b": 3.762, "c": 9.494, "beta": 97.56}, "sites": [["Zr", "2e", 0.2144, 0.25, 0.3435], ["Se", "2e", 0.0446, 0.25, 0.8267], ["Se", "2e", 0.6141, 0.25, 0.8326], ["Se", "2e", 0.737, 0.25, 0.4456]], "relaxed_in": "r²SCAN+rVV10", "starting_structure": "a measured one from the Crystallography Open Database"}, "values": {"host_band_gap_eV": 1.04, "stable_charges": [3, 2, 1, 0, -1], "transition_levels": [{"charges": "+3/+2", "above_valence_band_eV": 0.03, "below_conduction_band_eV": 1.02}, {"charges": "+2/+1", "above_valence_band_eV": 0.14, "below_conduction_band_eV": 0.9}, {"charges": "+1/0", "above_valence_band_eV": 0.29, "below_conduction_band_eV": 0.75}, {"charges": "0/-1", "above_valence_band_eV": 0.72, "below_conduction_band_eV": 0.32}], "formation_energy_with_fermi_level_at_valence_band_top_eV": {"+3": 1.14, "+2": 1.16, "+1": 1.3, "0": 1.6, "-1": 2.32}, "formation_energy_with_fermi_level_in_mid_gap_eV": 1.6, "growth_for_these_energies": {"favours_the_defect": "most", "chemical_potentials_from_elements_at_0_K_eV": {"Sb": -0.33, "Se": -0.26}, "in_equilibrium_with": ["solid ZrSe₂ from the Materials Project", "solid Sb₂Se₃ from the Materials Project"]}, "unpaired_electrons": {"+3": 0, "+2": 1, "+1": 0, "0": 1, "-1": 0}, "capture_of_a_carrier": {"charge_before": -1, "captures": "hole", "zero_phonon_line_eV": 0.72, "relaxation_energy_eV": 0.17, "mean_phonon_energy_meV": 22, "huang_rhys_factor": 7.8, "classical_barrier_to_nonradiative_capture_eV": 0.45, "emission_peak_if_radiative_eV": 0.55, "emission_width_at_300_K_eV": 0.23}}, "ground_state": {"method": "r²SCAN+rVV10", "program": "our DFT code", "energy_above_hull_meV_per_atom": 0, "magnetic_order": "none"}, "notes_on_the_results": {"notes": ["Aligned by the mean electrostatic potential, HSE06's valence-band top lies 0.21 eV below r²SCAN+rVV10's, and its conduction-band bottom 0.22 eV above r²SCAN+rVV10's, whose gap is 0.61 eV with the supercell's settings. Unless it is said below, a deep level stays put while those edges move, so its depth changes by that edge's shift.", "At a charge of −1, it has 2 Se at 2.65 to 2.94 Å and 2 Zr at 2.93 to 2.96 Å, where Se had 2 Se at 2.35 to 3.09 Å and 2 Zr at 2.76 Å, and lies 0.3 Å off the site. At a charge of 0, with one unpaired electron and 58% of the atoms' spin on one Sb and one Zr, it has 2 Se at 2.62 to 2.97 Å and 2 Zr at 3.09 to 3.12 Å, where Se had 2 Se at 2.35 to 3.09 Å and 2 Zr at 2.76 Å, and lies 0.4 Å off the site. At a charge of +1, it has 3 Se at 2.61 to 3.02 Å, where Se had 2 Se at 2.35 to 3.09 Å and 2 Zr at 2.76 Å, and lies 0.6 Å off the site. At a charge of +2, with one unpaired electron and 38% of the atoms' spin on one Sb, it has 4 Se at 2.59 to 3.14 Å, where Se had 2 Se at 2.35 to 3.09 Å and 2 Zr at 2.76 Å, and lies 0.9 Å off the site. At a charge of +3, it has 3 Se at 2.53 to 2.85 Å, where Se had 1 Se at 2.35 Å and 2 Zr at 2.76 Å, and lies 1.4 Å off the site.", "At a charge of −1 the defect can capture a hole from the valence-band top, which frees 0.72 eV. The atoms then move, by 2.5 amu^½ Å in mass-weighted distance, and give 0.17 eV to phonons, so the emission peaks at 0.55 eV. Of that relaxation, 0.04 eV is the correction for the cell's size, mostly for the ions' polarisation beyond it. The motion and its forces are only those within the cell. By the forces that set off that motion, the phonons' mean energy is 22 meV, and so the Huang–Rhys factor is 7.8. That makes the band 0.14 eV wide at half its height in the cold, and 0.23 eV at 300 K. The two states' parabolas cross 0.45 eV up, which is the classical barrier to capture without light. Any error in HSE06's gap passes into these energies. Stiff modes rule the phonons' mean energy, so the Huang–Rhys factor is a lower bound. In our tests in GaN, this method's emission peaks were 0.15 to 0.9 eV too low.", "That near the valence-band top, and at so high a charge, (+3/+2) and (+2/+1) may not lie in the gap at all, given the error of the correction for the cell's size.", "The level (+3/+2) lies inside r²SCAN's own valence band, and would leave the gap if it moved with that edge to HSE06's. The level (+2/+1) lies inside r²SCAN's own valence band, and would leave the gap if it moved with that edge to HSE06's. The charges +2 and +1 are stable by 0.08 eV at most, which is within this method's error, so they may not all be stable. Only the nearest neighbours are listed, so longer bonds may be left out.", "The remaining notes are on the crystal's structure and ground state.", "At its size, the gap in r²SCAN+rVV10 is typically 20 to 40% too narrow, by our tests, and can be under half the real one."]}, "run_times": {"this_property": ["Our DFT code, r²SCAN single point, 2 runs (8 atoms): 15 s (48 k-points) and 20 s (210 k-points) on 4 vCPUs (Intel Xeon).", "Our DFT code, r²SCAN single point with band energies (8 atoms, 120 k-points, bands at 191 k-points): 21 s on 16 vCPUs (Intel Xeon).", "Our DFT code, r²SCAN single point with band energies, 4 runs (8 atoms, 120 k-points): from 7 s (bands at 4 k-points) to 17 s (bands at 29 k-points) on 4 vCPUs, summing to 49 s.", "Our DFT code, HSE06 single point with band energies (8 atoms, 80 k-points, bands at 4 k-points): 56 s on 16 vCPUs (AMD EPYC).", "Our DFT code, r²SCAN DFPT Γ-point phonons, permittivity and Born charges with their ground state (8 atoms, 120 k-points, 480-point k-mesh for the density and further k-points of its own for the field's response): 7.6 min on 16 vCPUs (Intel Xeon).", "pydefect, finite-size charge corrections, 19 runs: 2 to 3 s each on 4 vCPUs (AMD EPYC), summing to 53 s.", "Its runs, timed or not, include those on the perfect crystal, and any on an element, but not those behind its hull of competing phases."]}}